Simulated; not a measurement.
{"formula": "CrTi3(PO4)6", "space_group": "R3", "property": "band gap", "method": {"name": "HSE06, without phonons or spin–orbit coupling, but for the values that name the coupling", "program": "dft", "known_error": "In our tests on eight compounds of Cr, Fe, Co or Ni without moments, HSE06's gap was always wider than the measured one, by 0.5 to 2.3 eV, about as much as it lay above plain r²SCAN's."}, "notes": ["HSE06's band edges were sought on its k-mesh, at points where the ground state's bands lie at or near their edges, and where its own levels pointed to a narrower gap. So a place that symmetry doesn't fix is usually taken from those bands, and is only rough.", "Coordinates of k are in the reciprocal axes of the conventional cell."], "structure": {"cell": {"a": 8.424, "c": 21.618}, "sites": [["Cr", "3a", 0, 0, -0.0013], ["Ti", "3a", 0, 0, 0.2172], ["Ti", "3a", 0, 0, 0.4985], ["Ti", "3a", 0, 0, 0.7212], ["P", "9b", 0.0016, 0.2806, 0.1087], ["P", "9b", 0.0096, 0.7247, 0.6086], ["O", "9b", 0.0458, 0.8344, 0.2654], ["O", "9b", 0.0094, 0.183, 0.0486], ["O", "9b", -0.0039, 0.1869, 0.7684], ["O", "9b", 0.0659, 0.8527, 0.5533], ["O", "9b", 0.1465, 0.6664, 0.3346], ["O", "9b", 0.1816, 0.463, 0.8301], ["O", "9b", 0.1905, 0.4507, 0.1168], ["O", "9b", 0.1651, 0.6752, 0.6178]], "relaxed_in": "r²SCAN", "starting_structure": "a calculated one from the Materials Project"}, "values": {"band_gap_eV": 1.4, "gap_type": "indirect", "valence_top_at": "near k = (0.04, 0.21, 0.33)", "conduction_bottom_at": "zone-boundary point k = (0, 0, 1.5)", "least_direct_gap_eV": 1.45, "least_direct_gap_at": "near k = (0.04, 0.21, 0.33)", "band_gap_with_spin_orbit_eV": 1.39}, "ground_state": {"method": "r²SCAN", "program": "dft", "energy_above_hull_meV_per_atom": 63, "band_gap_eV": 0.72, "magnetic_order": "none"}, "notes_on_the_results": {"notes": ["The gap with spin–orbit coupling is HSE06's, less the 0.01 eV that the coupling takes from the gap in r²SCAN on this structure."]}, "run_times": {"this_property": ["HSE06 single point with band energies (34 atoms, 50 k-points, bands at 4 k-points): 1.9 min on 16 vCPUs (AMD EPYC).", "r²SCAN+SOC single point with band energies (34 atoms, 50 k-points, with a search for the band edges over many further k-points): 94 s on 16 vCPUs (AMD EPYC).", "Together these used 55 vCPU-minutes.", "Of these, the runs added for a study of the band edges with spin–orbit coupling (methods run: r²SCAN+SOC) used 25 vCPU-minutes.", "A calculation may also rest on runs that weren't added for it."]}}